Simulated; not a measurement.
{"formula": "HfS2", "space_group": "Fd-3m", "property": "point defect", "of": {"defect": "Sc on Hf's site"}, "method": {"name": "r²SCAN supercell at one k-point, searched from several starting structures in PBEsol, corrected for its size, and set against HSE06's band edges", "program": "VASP 6.6.1, with our DFT code for the band edges and the permittivity, and pydefect 0.10.1 for the correction", "known_error": "Twenty-four acceptors' levels were 0.26 eV from measured ones on average, and mostly too deep; formation energies were 0.5 eV off for Schottky and Frenkel pairs, nearly all in halides, and a like calculation of neutral oxygen vacancies was 0.8 eV off."}, "notes": ["Charges from +1 to −1 were calculated, in a supercell of 48 atoms whose images lie 10.4 Å apart. There, at one mean-value k-point, away from Γ, VASP relaxed eight defect structures with PBEsol, and then, with r²SCAN, the best at each charge that the defect held. A relaxation stops, often at its first step in the second functional, once it is predicted to gain under 4 meV more in the first or 8 meV in the second, and that gain is counted. One that runs out of steps may have up to 50 meV left. The size correction (after Kumagai and Oba) uses a static permittivity of 34.", "Where Sc has a partly filled d or f shell, its levels are less sure, since r²SCAN misplaces such a shell."], "caution": "Some of these results are doubtful; see the notes after them.", "structure": {"origin_choice": 2, "cell": {"a": 10.359}, "sites": [["Hf", "16c", 0, 0, 0], ["S", "32e", 0.246, 0.246, 0.246]], "relaxed_in": "r²SCAN", "starting_structure": "a calculated one from the Alexandria database"}, "values": {"host_band_gap_eV": 1.43, "stable_charges": [1, -1], "further_charges_may_be_stable": true, "transition_levels": [{"charges": "+1/-1", "above_valence_band_eV": 0.05, "below_conduction_band_eV": 1.38}], "formation_energy_with_fermi_level_at_valence_band_top_eV": {"+1": 1.14, "-1": 1.25}, "formation_energy_with_fermi_level_in_mid_gap_eV": 0.53, "growth_for_these_energies": {"favours_the_defect": "most", "chemical_potentials_from_elements_at_0_K_eV": {"Sc": -5.34, "Hf": -5.18}, "in_equilibrium_with": ["solid HfS₃ from the Materials Project", "solid Sc₂S₃ from the Materials Project"]}}, "ground_state": {"method": "r²SCAN", "program": "our DFT code", "energy_above_hull_meV_per_atom": 9, "magnetic_order": "none"}, "notes_on_the_results": {"notes": ["Aligned by the mean electrostatic potential, HSE06's valence-band top lies 0.30 eV below r²SCAN's, and its conduction-band bottom 0.16 eV above r²SCAN's, whose gap is 0.98 eV with the supercell's settings. These values leave out spin–orbit coupling, which narrows the ground state's gap by 0.05 eV. Unless it is said below, a deep level stays put while those edges move, so its depth changes by that edge's shift.", "The level (+1/−1) takes more than one electron at once, but there the charge 0 lies 0.04 eV higher by a hydrogen-like estimate, so near that a negative U isn't shown.", "At a charge of −1, it has 6 S at 2.59 Å, where Hf had 6 S at 2.55 Å. At a charge of +1, it has 6 S at 2.45 to 2.67 Å, where Hf had 6 S at 2.55 Å, and lies 0.5 Å off the site, and two S have formed a bond of 2.16 Å.", "With the Fermi level less than 0.19 eV below the conduction-band bottom its energy is below zero, so it would form until it had pushed the Fermi level back.", "The level (+1/−1) lies inside r²SCAN's own valence band, and would leave the gap if it moved with that edge to HSE06's. The level (+1/−1) lies so near the valence-band top that the charge +1 may not be stable. This Sc has no valence electron left to give once the defect's charge is −1, so at +1 the further holes are on the host's atoms. Only the nearest neighbours are listed, so longer bonds may be left out.", "The remaining notes are on the crystal's structure and ground state.", "The crystal lies 9 meV per atom above another structure of this formula, one from the Materials Project in space group P-3m1.", "At its size, the gap in r²SCAN is typically 20 to 40% too narrow, by our tests, and can be under half the real one."]}, "run_times": {"this_property": ["Our DFT code, HSE06 single point (12 atoms, 4×4×4 k-mesh): 33 s on 16 vCPUs (AMD EPYC).", "Our DFT code, r²SCAN single point with band energies (12 atoms, 4×4×4 k-mesh, bands at 4 k-points): 11 s on 4 vCPUs (AMD EPYC).", "Our DFT code, r²SCAN DFPT Γ-point phonons, permittivity and Born charges with their ground state (12 atoms, 5×5×5 k-mesh, further k-points of its own for the field's response): 56 s on 16 vCPUs (AMD EPYC).", "pydefect, finite-size charge corrections, 11 runs: 2 to 3 s each on 4 vCPUs (AMD EPYC), summing to 27 s.", "Its runs, timed or not, include those on the perfect crystal, and any on an element, but not those behind its hull of competing phases."]}}